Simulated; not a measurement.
{"formula": "Y2MnF8", "space_group": "C2/m", "property": "band gap", "method": {"name": "HSE06, without phonons or spin–orbit coupling", "program": "dft"}, "notes": ["Whether the gap is direct is judged in the zone of the magnetic cell, which is twice as large as the crystal's primitive cell and folds its bands.", "Excitations within a partly filled d shell can absorb light far below this gap.", "The remaining notes are on the crystal's structure and ground state.", "r²SCAN+U can choose the wrong magnetic order, or give one to a crystal that really has none."], "values": {"band_gap_eV": 7.14, "gap_type": "indirect", "least_direct_gap_eV": 7.17, "sizes_of_the_largest_moments_within_atomic_spheres_μB": {"Mn": 4.39}}, "structure": {"cell": {"a": 14.352, "b": 3.612, "c": 5.321, "beta": 109.79}, "sites": [["Y", "4i", 0.3262, 0, 0.317], ["Mn", "2a", 0, 0, 0], ["F", "4i", 0.0936, 0, 0.4305], ["F", "4i", 0.1773, 0, 0.9619], ["F", "4i", 0.2813, 0, 0.676], ["F", "4i", 0.4596, 0, 0.1814]], "relaxed_in": "r²SCAN+U (U = 1.7 eV on Mn)", "starting_structure": "a calculated one from the Alexandria database"}, "ground_state": {"method": "r²SCAN+U", "program": "dft", "energy_above_hull_meV_per_atom": 47, "band_gap_eV": 5.98, "magnetic_order": "antiferromagnetic"}, "notes_on_the_results": {"on_the_method": {"known_error": "We have no test on such salts of divalent manganese, and in our tests on ten ionic halides without moments, to which it gave 4 to 6 eV, HSE06 was 1.1 to 2.6 eV narrower than the measured band gap."}}, "run_times": {"this_property": ["HSE06 single point with band energies (22 atoms, 3×3×3 k-mesh, bands at 9 k-points, spin-polarised): 44 s on 16 vCPUs (AMD EPYC)."]}}